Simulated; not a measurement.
{"series": "Exchange of H in SiH3(NiPr2) with a co-reactant, in the gas", "what_changes": "the co-reactant", "about": "These values are gathered from the members' own records, and the series may have further members that aren't given here. A pair of members is compared in the methods that have both. The methods disagree on it if two put it in opposite orders, each by more than any stated margin, and it's otherwise too close to tell if one is within that margin. Signs are counted likewise. A percentage is null where the mean size is within the margin. Agreement between methods doesn't show that they're right.", "quantities": [{"quantity": "the reaction's enthalpy at 298 K, in kJ/mol", "methods_and_checks": ["Single points, in Gaussian bases, on PBE0-D3(BJ) structures, with shared vibrational and spin–orbit terms. CCSD(T) is in a triple-zeta basis, with MP2's correction to quadruple zeta. A member may never have been made. The check that follows covers only the members that are marked as within it. On 30 measured exchange enthalpies (nearly all the mean, per ligand, of replacing all of a centre's halides, methyls or hydrides with HF or water), ωB97M-V is off by a mean of 5 kJ/mol (11%), and passes the marks that were set beforehand."], "members": [{"member": "HF, which leaves F on the centre and gives H–H", "note": "It's within the check.", "ωB97M-V": -145.6, "PBE0-D3(BJ)": -135.0, "r²SCAN-D4": -150.3, "ωB97M(2)": -144.6, "CCSD(T)": -146.0}, {"member": "NH3, which leaves NH2 on the centre and gives H–H", "note": "It's within the check.", "ωB97M-V": -52.8, "PBE0-D3(BJ)": -47.7, "r²SCAN-D4": -54.8, "ωB97M(2)": -51.8, "CCSD(T)": -53.4}, {"member": "H2O, which leaves OH on the centre and gives H–H", "note": "It's within the check.", "ωB97M-V": -97.2, "PBE0-D3(BJ)": -89.2, "r²SCAN-D4": -101.0, "ωB97M(2)": -96.7, "CCSD(T)": -98.2}], "agreement": {"margin": 4.0, "all methods": {"on_each_member's_sign": {"agree": 3, "disagree": 0}, "on_each_pair's_order": {"agree": 3, "disagree": 0}}, "PBE0-D3(BJ) against ωB97M-V": {"on_each_member's_sign": {"agree": 3, "disagree": 0}, "on_each_pair's_order": {"agree": 3, "disagree": 0}, "mean_difference": 7.9, "mean_absolute_difference_as_percent_of_the_mean_size": 8.0, "mean_absolute_difference_in_changes_between_members_as_percent_of_their_mean_size": 5.9}, "r²SCAN-D4 against ωB97M-V": {"on_each_member's_sign": {"agree": 3, "disagree": 0}, "on_each_pair's_order": {"agree": 3, "disagree": 0}, "mean_difference": -3.5, "mean_absolute_difference_as_percent_of_the_mean_size": 3.6, "mean_absolute_difference_in_changes_between_members_as_percent_of_their_mean_size": 2.9}, "ωB97M(2) against ωB97M-V": {"on_each_member's_sign": {"agree": 3, "disagree": 0}, "on_each_pair's_order": {"agree": 3, "disagree": 0}, "mean_difference": 0.833, "mean_absolute_difference_as_percent_of_the_mean_size": 0.8, "mean_absolute_difference_in_changes_between_members_as_percent_of_their_mean_size": 0.5}, "CCSD(T) against ωB97M-V": {"on_each_member's_sign": {"agree": 3, "disagree": 0}, "on_each_pair's_order": {"agree": 3, "disagree": 0}, "mean_difference": -0.667, "mean_absolute_difference_as_percent_of_the_mean_size": 0.7, "mean_absolute_difference_in_changes_between_members_as_percent_of_their_mean_size": 0.6}}}, {"quantity": "the saddle point's enthalpy over the separate reactants at 298 K, in kJ/mol", "methods_and_checks": ["Single points, in Gaussian bases, on PBE0-D3(BJ) structures, with shared vibrational and spin–orbit terms. CCSD(T) is in a triple-zeta basis, with MP2's correction to quadruple zeta. A member may never have been made. The check that follows covers only the members that are marked as within it. A check on 9 measured activation energies (of β-hydride elimination from alkyls of B, Al and Ga, and of the decay of SiH4, Si2H6 and GeH4) missed its marks, as only 5 gave a saddle in PBE0. With ωB97M-V added for such saddles, 9 of the same cases give one, and ωB97M-V is off by a mean of 10 kJ/mol (6.3%), and most on Si2H6, whose saddle lies under its products. Its changes between like molecules are 83% off, and too few are clear for a verdict. Any complex of the two reactants isn't calculated here. Where a Lewis acid meets a base such as NH3 or H2O, the barrier from their complex can be higher by 100 kJ/mol or more."], "members": [{"member": "HF, which leaves F on the centre and gives H–H", "ωB97M-V": 98.2, "PBE0-D3(BJ)": 94.3, "r²SCAN-D4": 81.1, "ωB97M(2)": 105.0, "CCSD(T)": 110.4}, {"member": "NH3, which leaves NH2 on the centre and gives H–H", "ωB97M-V": 151.9, "PBE0-D3(BJ)": 136.4, "r²SCAN-D4": 135.7, "ωB97M(2)": 157.6, "CCSD(T)": 159.0}, {"member": "H2O, which leaves OH on the centre and gives H–H", "ωB97M-V": 131.6, "PBE0-D3(BJ)": 122.2, "r²SCAN-D4": 116.7, "ωB97M(2)": 137.5, "CCSD(T)": 139.7}], "agreement": {"margin": 4.0, "all methods": {"on_each_member's_sign": {"agree": 3, "disagree": 0}, "on_each_pair's_order": {"agree": 3, "disagree": 0}}, "PBE0-D3(BJ) against ωB97M-V": {"on_each_member's_sign": {"agree": 3, "disagree": 0}, "on_each_pair's_order": {"agree": 3, "disagree": 0}, "mean_difference": -9.6, "mean_absolute_difference_as_percent_of_the_mean_size": 7.5, "mean_absolute_difference_in_changes_between_members_as_percent_of_their_mean_size": 21.6}, "r²SCAN-D4 against ωB97M-V": {"on_each_member's_sign": {"agree": 3, "disagree": 0}, "on_each_pair's_order": {"agree": 3, "disagree": 0}, "mean_difference": -16.1, "mean_absolute_difference_as_percent_of_the_mean_size": 12.6, "mean_absolute_difference_in_changes_between_members_as_percent_of_their_mean_size": 4.1}, "ωB97M(2) against ωB97M-V": {"on_each_member's_sign": {"agree": 3, "disagree": 0}, "on_each_pair's_order": {"agree": 3, "disagree": 0}, "mean_difference": 6.13, "mean_absolute_difference_as_percent_of_the_mean_size": 4.8, "mean_absolute_difference_in_changes_between_members_as_percent_of_their_mean_size": 2.0}, "CCSD(T) against ωB97M-V": {"on_each_member's_sign": {"agree": 3, "disagree": 0}, "on_each_pair's_order": {"agree": 3, "disagree": 0}, "mean_difference": 9.13, "mean_absolute_difference_as_percent_of_the_mean_size": 7.2, "mean_absolute_difference_in_changes_between_members_as_percent_of_their_mean_size": 9.5}}}]}